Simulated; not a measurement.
{"step": "a step that breaks Al136–H159, N185–H293 and N266–H294 and forms H159–H293 and N185–H294, which the search gave in place of N–H + H on an anion → bare N + H₂, in a cell of charge +1", "site": "a dangling bond on N, backed by two Si", "place": "2.7 Å into the amorphous Si₃N₄ from interface 1, the metal face, (0001), of Al₀.₂₅Ga₀.₇₅N under Si₃N₄", "stack": "Si₃N₄ on the polar faces of Al₀.₂₅Ga₀.₇₅N", "model": "The clean cell has 292 atoms and is 11.5 × 11.5 Å in the plane. It repeats 12 Å of Al₀.₂₅Ga₀.₇₅N and 11 Å of amorphous Si₃N₄, with no vacuum. In the plane the Al₀.₂₅Ga₀.₇₅N has r²SCAN's lattice constant of GaN (a = 3.184 Å). About a quarter of each plane's cations are Al, at random, but its band edges are an ordered alloy's. The film is one small network of about 3.0 g/cm³, which stands in for the glass. 10% of its atoms are H, which its band edges and permittivity leave out. Interface 1 has ten Ga–N and three Al–N bonds to the film. Interface 2 has seven N–Si bonds to the film, with three threefold N atoms left unbonded to it. Both faces' bonding was chosen by counting electrons, to fill every bond and to offset the crystal's polarisation. In r²SCAN the highest filled level, which lies mostly on N in the film, is 0.5 eV over the channel's valence edge. The cell has one twofold N atom, five fourfold N atoms and one fivefold Si atom. The cell has the bonds of a model of Si₃N₄ on the polar faces of GaN. That is one of 48 networks that were annealed by switching bonds under a model of springs, with 21 H atoms on chosen sorts of site. The learned potential PET-MAD relaxed the lowest, and r²SCAN chose among eight for a low energy, a clean gap, a small field in the channel and a usual density. The cell was aged until 47 anneals and pushes with PET-MAD proposed nothing that r²SCAN put 0.01 eV lower. r²SCAN then relaxed its atoms and its period. A real interface has many local structures, and this is only one.", "method": "Plane-wave PAW DFT in our DFT code, with waves that fade out about a cutoff of 510 eV and end at 561, the one k-point (¼, ¼, ¼) and 0.01 eV of Gaussian smearing. A model of springs sketched routes for this step, with its possible partners and the sides from which they meet. PET-MAD and another learned potential followed those, and proposed 8 routes. The meta-GGA r²SCAN took a single point at each one's top, and relaxed the ends of each, with all atoms free in a fixed lattice. It ran a climbing-image nudged elastic band of five inner images on 1 of them. The screened hybrid HSE06 then relaxed that route's ends and band again. The values in the double range-separated hybrid HISS are single points on HSE06's structures. A charge's periodic images are removed by this study's own solution of Komsa and Pasquarello's model for layered dielectrics. A band edge is the bulk's in the same functional, lined up by the potential in its layer. Every functional's start, top and end were solved with a search for lower electronic states. This is one step at one site of one model, and another mechanism can be lower. The energies have no vibrations, tunnelling or temperature.", "known_errors": "Against 10 measured activation energies of H₂'s reaction with dangling bonds and of the H's loss, with zero-point terms, HSE06 was 0.35 eV off on average (16% of their size). That missed our marks, but beat predicting no change between like cases. The others' mean misses were: HISS 0.36 eV (17%), r²SCAN 0.39 eV (18%). At the Si and Ge of a channel, its barriers counted from H₂ in the gas were on average 0.33 eV too low (21%), and its energies to free an H atom 0.48 eV too high (18%). Some of the measured barriers count from H₂ dissolved in the oxide, which could move that first error by 0.1 eV (6%) either way. Those are all in Si, SiGe, SiC or SiO₂, and no other material's, passivant's or step's energy was checked. This stack's HSE06 barrier for holes from Al₀.₂₅Ga₀.₇₅N into amorphous Si₃N₄, at its (0001) face, is 0.83 eV (19% of the latter layer's calculated gap) under one laboratory's measurement. This stack's HSE06 barrier for electrons from Al₀.₂₅Ga₀.₇₅N into amorphous Si₃N₄, at its (0001) face, is 0.70 eV (94%) over one laboratory's measurement. At the nitride's K centre (a dangling bond on Si with three N behind it), HSE06 had the neutral's spin on that Si, as measured, at 6 of 6 sites, and the measured negative U at 2 of 6 sites (with no value at 1). The mean of its two levels was 1.22 eV too low (27% of the gap). This is no independent check. In 162 cases drawn at random, a wider search from another seed found a top over 0.1 eV lower in r²SCAN for 11, by up to 1.05 eV (65% of its barrier). In 124 cases, VASP's r²SCAN barrier on the same structures differed by 0.01 eV on average (0.9%). A site alone was relaxed once from the clean stack's structure, with no search for lower forms. ", "notes": ["The path was begun for the named step, so a more direct one between these ends can be much lower.", "In HSE06 and r²SCAN the step between the relaxed ends differs from its name, as H159–H293 also forms and H293–H294 is parted at both ends."], "conventions": "The reaction energy is the end's less the start's. Each is this route's own local minimum, with the reactants or the products side by side, and their lowest form can lie well under it. Atoms keep their numbers in the clean stack, but for added ones and the site's own H, which follow those, and z runs across the layers. Each near atom is given in one periodic image, so a bond may cross the cell's edge. An IAO charge is an atom's charge in our DFT code's intrinsic atomic orbitals. This thin cell's gap is wider than the bulk's, so it can hold a carrier on atoms that it would leave in a thick layer.", "bonds_in_HSE06": {"broken": ["Al136–H159", "N185–H293", "N266–H294"], "formed": ["H159–H293", "N185–H294"]}, "barrier_eV": {"HSE06": 2.4, "HISS": 2.65, "r²SCAN": 2.3}, "reverse_barrier_eV": {"HSE06": 2.28, "HISS": 2.56, "r²SCAN": 2.22}, "reaction_energy_eV": {"HSE06": 0.12, "HISS": 0.09, "r²SCAN": 0.08}, "eV over the neutral dangling bond alone, H₂ in the gas and a hole at the valence edge of Al₀.₂₅Ga₀.₇₅N": {"start": {"HSE06": -4.31, "HISS": -4.8, "r²SCAN": -3.5}, "top": {"HSE06": -1.91, "HISS": -2.15, "r²SCAN": -1.2}, "end": {"HSE06": -4.19, "HISS": -4.71, "r²SCAN": -3.42}}, "agreement_of_the_functionals": {"spread_of_the_barrier": "0.35 eV, or 15% of HSE06's barrier", "all_give_the_reaction_energy_one_sign": true}, "paths": {"HSE06": {"distance_along_it_angstrom": [0.0, 0.75, 1.47, 2.3, 3.03, 3.88, 4.66], "uncorrected_energy_eV": [0.0, 0.7, 1.59, 2.42, 0.89, 0.28, 0.14], "lengths_angstrom": {"Al136–H159": [1.61, 1.67, 1.85, 1.9, 1.97, 2.14, 2.15], "H159–H293": [1.57, 1.2, 0.8, 0.77, 0.75, 0.76, 0.76], "N185–H293": [1.02, 1.18, 1.91, 2.05, 2.23, 2.58, 2.83], "N185–H294": [2.7, 2.4, 2.29, 1.47, 1.02, 1.0, 1.01], "N266–H294": [1.04, 1.03, 1.03, 1.37, 2.27, 2.96, 3.16], "H293–H294": [2.13, 1.94, 1.92, 1.75, 1.55, 1.58, 1.85]}}, "r²SCAN": {"distance_along_it_angstrom": [0.0, 0.72, 1.42, 2.21, 3.05, 3.83, 4.54], "uncorrected_energy_eV": [0.0, 0.6, 1.51, 2.31, 0.71, 0.22, 0.09], "lengths_angstrom": {"Al136–H159": [1.61, 1.66, 1.83, 1.88, 1.96, 2.16, 2.16], "H159–H293": [1.56, 1.23, 0.81, 0.77, 0.75, 0.76, 0.76], "N185–H293": [1.03, 1.18, 1.88, 2.04, 2.26, 2.59, 2.85], "N185–H294": [2.69, 2.39, 2.25, 1.48, 1.02, 1.0, 1.01], "N266–H294": [1.04, 1.03, 1.04, 1.38, 2.4, 2.95, 3.14], "H293–H294": [2.11, 1.93, 1.89, 1.74, 1.52, 1.59, 1.87]}}}, "hydrogen's_vibrations_in_r²SCAN": {"moving_atoms_with_all_others_held": ["H159", "H293", "H294"], "harmonic_modes_per_cm": {"start": [697, 759, 814, 1055, 1138, 1262, 1832, 2939, 3138], "top": ["1578i", 229, 490, 601, 736, 990, 1409, 1509, 3930], "end": [354, 406, 541, 643, 721, 938, 1137, 3499, 4017]}, "zero_point_energy_to_add_eV": {"barrier": {"H": -0.232, "D": -0.164}, "reverse_barrier": {"H": -0.147, "D": -0.104}, "reaction_energy": {"H": -0.085, "D": -0.06}}}, "rates": {"about": "Estimates as (kT/h) exp(−barrier/kT), with any zero-point term above, and with no entropy or tunnelling. They are for atoms that already lie as at that end, so the supply of a reactant isn't in them. A barrier under 0.15 eV has none, nor has a path with no top between its ends, or an end that is held or that lies over a dip. The isotope ratio is from the harmonic partition functions of the modes above. An error of 0.1 eV is a factor of 18 at 125 °C, and of 6 at 400 °C.", "forward at 125 °C": {"log10_per_second": {"HSE06": -14.5, "HISS": -17.7, "r²SCAN": -13.3}, "spread_in_decades": 4.4, "rate_over_that_with_D_for_every_moving_H": 5.3}, "forward at 400 °C": {"log10_per_second": {"HSE06": -3.1, "HISS": -5.0, "r²SCAN": -2.3}, "spread_in_decades": 2.7, "rate_over_that_with_D_for_every_moving_H": 2.5}, "reverse at 125 °C": {"log10_per_second": {"HSE06": -14.1, "HISS": -17.6, "r²SCAN": -13.3}, "spread_in_decades": 4.3, "rate_over_that_with_D_for_every_moving_H": 3.9}, "reverse at 400 °C": {"log10_per_second": {"HSE06": -2.8, "HISS": -4.9, "r²SCAN": -2.4}, "spread_in_decades": 2.5, "rate_over_that_with_D_for_every_moving_H": 2.5}}, "electrons_in_HSE06": {"gap of Al₀.₂₅Ga₀.₇₅N, eV": 3.72, "start": {"iao_charges": {"H293": 0.29, "H294": 0.3, "N185": -1.0, "N266": -0.94}}, "top": {"iao_charges": {"H293": 0.1, "H294": 0.27, "N185": -1.09, "N266": -1.0}}, "end": {"iao_charges": {"H293": 0.02, "H294": 0.29, "N185": -1.0, "N266": -1.13}}}, "ends_in_HSE06": {"start": [{"atom": "H293", "bonds_angstrom": {"N185": 1.023}}, {"atom": "H294", "bonds_angstrom": {"N266": 1.041}}, {"atom": "N185", "bonds_angstrom": {"H293": 1.023, "Si193": 1.709, "Si199": 1.742}, "bond_angles_degrees": [109.3, 111.1, 136.0]}, {"atom": "N266", "bonds_angstrom": {"H294": 1.041, "Si231": 1.798, "Si208": 1.832, "Al145": 1.967}, "bond_angles_degrees": [91.0, 97.0, 104.2, 115.5, 117.4, 122.4]}], "end": [{"atom": "H293", "bonds_angstrom": {"H159": 0.764}}, {"atom": "H294", "bonds_angstrom": {"N185": 1.006}}, {"atom": "N185", "bonds_angstrom": {"H294": 1.006, "Si193": 1.707, "Si199": 1.751}, "bond_angles_degrees": [108.9, 110.2, 136.7]}, {"atom": "N266", "bonds_angstrom": {"Si231": 1.704, "Si208": 1.73, "Al145": 1.849}, "bond_angles_degrees": [116.7, 119.9, 123.1]}]}, "near_atoms_in_HSE06_angstrom": {"start": {"H294": [-0.56, -0.36, -0.7], "N266": [-1.56, -0.12, -0.55], "N185": [1.29, 0.4, 1.11], "H293": [1.23, -0.38, 0.45], "H152": [0.77, 1.55, -0.03], "Si199": [-0.11, 0.45, 2.14], "Si208": [-1.52, 1.62, 0.03], "N151": [0.1, 2.2, -0.47], "Si231": [-1.89, -1.34, 0.73], "N280": [-0.62, -1.17, 1.88], "H159": [0.87, -1.35, -0.73], "N169": [-1.55, 1.27, 1.66], "Al145": [-1.97, -0.43, -2.44], "Si193": [2.92, 0.92, 1.22], "Al136": [1.11, -1.27, -2.33], "Si194": [0.66, -2.2, 2.25], "N129": [-0.66, -1.7, -2.88], "N155": [-1.71, -3.0, -0.07], "N291": [2.26, -2.19, 1.45], "N130": [-1.54, 1.31, -2.95], "H156": [-0.98, -3.53, 0.46], "N264": [0.32, 1.23, 3.56], "N261": [3.67, 1.29, -0.26], "N286": [2.68, 2.27, 2.34], "H158": [-4.24, 0.42, 0.09]}, "top, those over 0.1 Å from the start": {"H294": [0.0, 0.0, 0.0], "N266": [-1.29, -0.08, -0.45], "N185": [1.08, 0.38, 0.92], "H293": [1.31, -1.01, -0.57], "N151": [0.08, 2.3, -0.47], "N280": [-0.68, -1.19, 2.0], "H159": [1.52, -1.73, -0.77], "Al145": [-1.84, -0.41, -2.3], "Si193": [2.73, 0.85, 1.14], "Al136": [1.18, -1.26, -2.57], "N286": [2.6, 2.22, 2.28]}, "end, those over 0.1 Å from the start": {"H294": [1.23, -0.36, 0.49], "N266": [-1.75, -0.06, -0.53], "H293": [0.55, -1.55, -0.76], "H159": [1.27, -1.76, -0.59], "Al145": [-1.95, -0.41, -2.34], "Al136": [1.12, -1.27, -2.68]}}, "run_times": ["r²SCAN relaxation in our DFT code (292 atoms): 58 s on 16 vCPUs (AMD EPYC).", "r²SCAN single point with a search for lower states in our DFT code, 4 runs (292 to 293 atoms): 124 to 155 s each on 16 vCPUs (AMD EPYC).", "sketches of the reaction's routes from a model of springs: 5 s on 2 vCPUs (Intel Xeon).", "searches for saddles and their ends with a learned potential, and not DFT (293 atoms): 120 s on one shared H100.", "r²SCAN single point in our DFT code, 8 runs (293 atoms): 56 to 231 s each on 16 vCPUs (AMD EPYC, Intel Xeon, Intel Xeon 6975P-C).", "r²SCAN relaxation of a reaction's end in our DFT code, 17 runs (291 to 293 atoms): 62 to 837 s each on 16 vCPUs (AMD EPYC, AMD EPYC 9755, Intel Xeon, Intel Xeon Platinum 8488C).", "search of the reaction's routes with the learned potential PET-MAD (293 atoms): 1,657 s on 16 vCPUs (AMD EPYC).", "r²SCAN elastic band in our DFT code (293 atoms): 672 s on 16 vCPUs (AMD EPYC).", "r²SCAN single point with a search for lower states in our DFT code (291 atoms): 15 s on one H100.", "HSE06 relaxation in our DFT code (292 atoms): 342 s on 16 vCPUs (AMD EPYC).", "HSE06 single point with a search for lower states in our DFT code (292 atoms): 37 s on one H200.", "HSE06 relaxation of a reaction's end in our DFT code, 2 runs (293 atoms): 511 to 1,163 s each on 16 vCPUs (Intel Xeon, Intel Xeon 6975P-C).", "HSE06 elastic band in our DFT code (293 atoms): 2,147 s on 32 vCPUs (AMD EPYC).", "HSE06 single point with a search for lower states in our DFT code, 3 runs (293 atoms): 35 to 37 s each on one H100.", "HSE06 relaxation of a reaction's end in our DFT code (291 atoms): 1,211 s on 32 vCPUs (Intel Xeon).", "HSE06 single point with a search for lower states in our DFT code (291 atoms): 1,835 s on 32 vCPUs (AMD EPYC 9755).", "HISS single point with a search for lower states in our DFT code, 3 runs (293 atoms): 49 to 50 s each on one H100.", "HISS single point with a search for lower states in our DFT code (292 atoms): 59 s on one H200.", "HISS single point with a search for lower states in our DFT code (291 atoms): 1,969 s on 32 vCPUs (AMD EPYC 9755).", "r²SCAN displacements of hydrogen in our DFT code, 3 runs (293 atoms): 478 to 1,526 s each on 16 vCPUs (AMD EPYC, Intel Xeon)."]}